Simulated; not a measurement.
{"formula": "YbVO4", "space_group": "I4_1/amd", "property": "a calculation that gave no result", "of": "the optical frequencies, with the atoms that move in each", "method": {"name": "lattice dynamics at Γ, starting from the crystal as relaxed in B3LYP", "program": "our DFT code", "in_general": "The harmonic frequencies at the zone centre of the primitive cell are calculated in the ground state's own method and magnetic order, for a metal or an insulator. They leave out the longitudinal shift, anharmonicity and the rest of the zone, so they can't show that a crystal is stable. Against 15 or more crystals' measurements, r²SCAN's and HSE06's highest frequency was typically 2 or 3% off, more if soft. Our DFT code gives the force constants, or VASP the forces on displaced atoms, from which our own scripts take them. The scripts impose the crystal's symmetry and the acoustic sum rule, and find the modes."}, "notes": ["Its times may leave out other runs that it had begun."], "structure": {"origin_choice": 2, "cell": {"a": 7.104, "c": 6.281}, "sites": [["Yb", "4a", 0, 0.75, 0.125], ["V", "4b", 0, 0.25, 0.375], ["O", "16h", 0, 0.0651, 0.2017]], "relaxed_in": "B3LYP", "starting_structure": "a calculated one from the Materials Project"}, "notes_on_the_results": {"notes": ["The electrons, or their response, did not reach self-consistency."]}, "run_times": {"this_calculation": ["Our DFT code, B3LYP DFPT Γ-point phonons with their ground state, with its SCF unconverged (24 atoms, 16 k-points, spin-polarised): 2.1 min on 32 vCPUs (Intel Xeon).", "Our DFT code, B3LYP DFPT Γ-point phonons with their ground state, stopped by an error (24 atoms, 16 k-points, spin-polarised): 11 min on 32 vCPUs (AMD EPYC).", "Together these used 7.2 vCPU-hours."]}}